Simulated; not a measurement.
{"formula": "Mn5Rh", "space_group": "Cmmm", "property": "electric field gradients and quadrupole couplings", "method": {"name": "r²SCAN", "program": "dft", "known_error": "In our tests on 74 crystals, none a known magnet or with a U, 83 quadrupole couplings lay typically 10% from the measured ones, but small ones can be far off, and in four salts with nearly degenerate d orbitals Fe's Mössbauer splittings were mostly 1.6 to 3 times too large."}, "notes": ["The gradients are for atoms at rest. Vzz is the tensor's principal value of largest size. A coupling is the size of eQVzz/h, for the isotope's tabulated quadrupole moment Q (Stone, IAEA, INDC(NDS)-0833, 2021). A site's number counts its element's sites in the structure's order.", "The gradients are those of the magnetic state, whose order, uneven filling of the orbitals or slight distortion can give a site a gradient or an asymmetry that the structure's symmetry forbids. Where it makes a site's atoms differ, the largest is given. An NQR line leaves out the hyperfine field of that order, which would split it.", "The remaining notes are on the crystal's structure and ground state.", "A non-collinear magnetic order, of which none was calculated, may be lower.", "r²SCAN can give a metal moments that are too large, or that the real one lacks, and can choose the wrong order.", "r²SCAN's large moments on Mn made several metals' volumes over 5% too large in our tests."], "caution": "Some of these results are doubtful; see the notes after them.", "structure": {"cell": {"a": 3.829, "b": 11.484, "c": 3.861}, "sites": [["Mn", "2a", 0, 0, 0], ["Mn", "4i", 0, 0.3381, 0], ["Mn", "4j", 0, 0.165, 0.5], ["Rh", "2c", 0.5, 0, 0.5]], "relaxed_in": "r²SCAN", "starting_structure": "a calculated one from the Alexandria database"}, "values": {"sites": {"Mn1": {"Vzz_1e21_V_per_m2": 3.63, "asymmetry": 0.3, "Vzz_axis": "along b", "isotope": "55Mn", "quadrupole_coupling_size_MHz": 29.0, "highest_NQR_line_MHz": 8.54}, "Mn2": {"Vzz_1e21_V_per_m2": -1.77, "asymmetry": 0.31, "Vzz_axis": "along c", "isotope": "55Mn", "quadrupole_coupling_size_MHz": 14.1, "highest_NQR_line_MHz": 4.15}, "Mn3": {"Vzz_1e21_V_per_m2": 1.37, "asymmetry": 0.87, "Vzz_axis": "along c", "isotope": "55Mn", "quadrupole_coupling_size_MHz": 11.0, "highest_NQR_line_MHz": 2.96}, "Rh": {"Vzz_1e21_V_per_m2": -2.43, "asymmetry": 0.33}}}, "ground_state": {"method": "r²SCAN", "program": "dft", "energy_above_hull_meV_per_atom": 22, "magnetic_order": "ferrimagnetic", "kind_of_order_is_decided_in_this_method": false}, "notes_on_the_results": {"notes": ["By Löwdin's projections, Mn1's d orbitals hold 5.63 electrons, and dxy + dx²−y² − (dxz + dyz)/2 − dz² is +0.07, with z along the axis of Vzz; Mn2's d orbitals hold 5.51 electrons, and dxy + dx²−y² − (dxz + dyz)/2 − dz² is 0.00, with z along the axis of Vzz; Mn3's d orbitals hold 5.63 electrons, and dxy + dx²−y² − (dxz + dyz)/2 − dz² is +0.02, with z along the axis of Vzz. These counts move charge from anions to cations, so they compare only between sites with like neighbours, and to about 0.03 electron. A positive imbalance makes Vzz more positive, but uneven p orbitals, which aren't counted, often outweigh it.", "At Rh, a coarser mesh of k-points may change the gradient by up to a quarter, or by 0.04 × 10²¹ V/m² where it is small.", "Where the asymmetry is near 1, Vzz's sign and axis say little.", "The remaining notes are on the crystal's structure and ground state.", "The magnetic order is undecided, since the lowest states are too close to rank with confidence."]}, "run_times": {"this_property": ["r²SCAN single point with electric field gradients, 2 runs (6 atoms, spin-polarised): 36 s (2,112 k-points) and 80 s (4,500 k-points) on 16 vCPUs (AMD EPYC).", "r²SCAN single point (6 atoms, 972 k-points, spin-polarised): 94 s on 4 vCPUs (AMD EPYC).", "Together these used 37 vCPU-minutes."]}}